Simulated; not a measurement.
{"formula": "Sc2Pd2Ga", "space_group": "Immm", "property": "electric field gradients and quadrupole couplings", "method": {"name": "r²SCAN", "program": "our DFT code", "known_error": "In our tests on 74 crystals, 83 quadrupole couplings of various elements lay typically 10% from the measured ones, and within 25% four times in five, though small ones can be far off."}, "notes": ["The gradients are for atoms at rest. Vzz is the tensor's principal value of largest size. A coupling is the size of eQVzz/h, for the isotope's tabulated quadrupole moment Q (Stone, IAEA, INDC(NDS)-0833, 2021).", "The gradient at Pd is what is left of large parts that cancel. In our repeats of gradients over 0.3 × 10²¹ V/m² that passed our other checks, our DFT code's and VASP's sizes differed by over a quarter at 3 of 36 sites of Pd and 12 of 55 of Pt."], "caution": "Some of these results are doubtful; see the notes after them.", "structure": {"cell": {"a": 4.286, "b": 5.471, "c": 7.712}, "sites": [["Sc", "4i", 0, 0, 0.2997], ["Pd", "4g", 0, 0.2622, 0], ["Ga", "2b", 0, 0.5, 0.5]], "relaxed_in": "r²SCAN", "starting_structure": "a calculated one from the Alexandria database"}, "values": {"sites": {"Sc": {"Vzz_1e21_V_per_m2": 1.63, "asymmetry": 0.66, "isotope": "45Sc", "quadrupole_coupling_size_MHz": 8.68, "highest_NQR_line_MHz": 1.78}, "Pd": {"Vzz_1e21_V_per_m2": 15.6, "asymmetry": 0.16, "isotope": "105Pd", "quadrupole_coupling_size_MHz": 249, "highest_NQR_line_MHz": 74.2}, "Ga": {"Vzz_1e21_V_per_m2": 8.04, "asymmetry": 0.76, "Vzz_axis": "along c", "isotope": "69Ga", "quadrupole_coupling_size_MHz": 33.2, "highest_NQR_line_MHz": 18.1}}}, "ground_state": {"method": "r²SCAN", "program": "our DFT code", "energy_above_hull_meV_per_atom": 55, "magnetic_order": "none"}, "notes_on_the_results": {"notes": ["By Löwdin's projections, Ga's p orbital along the axis of Vzz holds 0.91 electrons, and the two across it 0.96 each on average. These counts move charge from anions to cations, so they compare only between sites with like neighbours, and to about 0.03 electron. In our tests an imbalance of under 0.2 electron followed the gradient poorly.", "At Sc and Pd, a coarser mesh of k-points may change the gradient by up to a quarter, or by 0.04 × 10²¹ V/m² where it is small."]}, "run_times": {"this_property": ["Our DFT code, r²SCAN single point with electric field gradients (5 atoms, 4,608 k-points): 13 s on 16 vCPUs (AMD EPYC).", "Our DFT code, r²SCAN single point with electric field gradients (5 atoms, 2,025 k-points): 23 s on 4 vCPUs (AMD EPYC).", "Our DFT code, r²SCAN single point (5 atoms, 1,152 k-points): 24 s on 4 vCPUs (AMD EPYC).", "Together these used 6.6 vCPU-minutes."]}}